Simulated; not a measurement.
{"formula": "Au4BiSb", "space_group": "F-43m", "property": "plasma frequency and Fermi velocity", "method": {"name": "r²SCAN", "program": "The DFT code and BoltzTraP2 26.3.1", "known_error": "In our tests on 28 metals, its plasma frequencies missed the measured ones by 13% in the median and were mostly too high, most of all in the magnets Fe and FeSn, at 1.7 and 2.6 times the measured."}, "notes": ["BoltzTraP2 interpolated the bands from 145 irreducible k-points. The sums over the Fermi surface are at 300 K, without spin–orbit coupling. The plasma frequency is Drude's, unscreened. All electrons are taken to have one mean free path λ, which isn't calculated. Correlations that make electrons heavier are left out."], "structure": {"cell": {"a": 7.984}, "sites": [["Au", "16e", 0.625, 0.625, 0.625], ["Bi", "4a", 0, 0, 0], ["Sb", "4c", 0.25, 0.25, 0.25]], "relaxed_in": "r²SCAN", "starting_structure": "a calculated one from the Alexandria database"}, "values": {"plasma_frequency_eV": 4.68, "rms_fermi_velocity_1e5_m_per_s": 8.59, "resistivity_times_mean_free_path_1e-16_ohm_m2": 20.3}, "ground_state": {"method": "r²SCAN", "program": "dft", "energy_above_hull_meV_per_atom": 103, "magnetic_order": "none"}, "notes_on_the_results": {"notes": ["On their own k-mesh, these sums have 0.24 states per eV and atom at the Fermi level."]}, "run_times": {"this_property": ["r²SCAN single point with band energies, 3 runs (6 atoms, 7×7×7 k-mesh): from 14 s (bands at 29 k-points) to 38 s (bands at 145 k-points) on 4 vCPUs (Intel Xeon), summing to 73 s.", "r²SCAN single point with band energies, 2 runs (6 atoms, 7×7×7 k-mesh, bands at 320 k-points): 21 to 25 s each on 16 vCPUs (Intel Xeon).", "BoltzTraP2, band interpolation and Boltzmann transport, 3 runs (6 atoms, 4 bands): from 9 s (145 irreducible k-points) to 10 s (72 irreducible k-points) on 4 vCPUs (Intel Xeon), summing to 29 s.", "Together these used 19 vCPU-minutes."]}}